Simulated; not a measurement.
{"formula": "CaZnO2", "space_group": "Pna2_1", "property": "point defect", "of": {"defect": "O vacancy", "site": ["O", "4a", 0.1031, 0.1405, 0.4508]}, "method": {"name": "r²SCAN supercell at one k-point, searched from several starting structures in PBEsol, corrected for its size, and set against HSE06's band edges", "program": "VASP 6.6.1, with our DFT code for the band edges and the permittivity, and pydefect 0.10.1 for the correction", "known_error": "Seven anion vacancies' levels were 0.6 eV from measured ones on average; formation energies were 0.5 eV off for Schottky and Frenkel pairs, nearly all in halides, and a like calculation of neutral oxygen vacancies was 0.8 eV off."}, "notes": ["The remaining notes are on the crystal's structure and ground state.", "The gap in r²SCAN is typically 20 to 30% too narrow, by our tests."], "caution": "Some of these results are doubtful; see the notes after them.", "values": {"host_band_gap_eV": 3.84, "stable_charges": [2, 1, 0], "further_charges_may_be_stable": true, "transition_levels": [{"charges": "+2/+1", "above_valence_band_eV": 2.1, "below_conduction_band_eV": 1.74}, {"charges": "+1/0", "above_valence_band_eV": 2.29, "below_conduction_band_eV": 1.55}], "formation_energy_with_fermi_level_at_valence_band_top_eV": {"+2": -2.73, "+1": -0.63, "0": 1.66}, "formation_energy_with_fermi_level_in_mid_gap_eV": 1.11, "growth_for_these_energies": {"favours_the_defect": "most", "chemical_potentials_from_elements_at_0_K_eV": {"O": -3.27}, "in_equilibrium_with": ["the phases into which the crystal would decompose, in its place", "elemental Zn", "solid ZnO from the Materials Project"]}, "opposite_growth": {"chemical_potentials_from_elements_at_0_K_eV": {"O": -1.1}, "in_equilibrium_with": ["the phases into which the crystal would decompose, in its place", "O₂ gas at 1000 K and 1 bar"], "adds_to_formation_energy_eV": 2.17}, "unpaired_electrons": {"+2": 0, "+1": 1, "0": 0}, "capture_of_a_carrier": {"charge_before": 1, "captures": "hole", "zero_phonon_line_eV": 2.1, "relaxation_energy_eV": 1.03, "mean_phonon_energy_meV": 37, "huang_rhys_factor": 28.1, "classical_barrier_to_nonradiative_capture_eV": 0.28, "emission_peak_if_radiative_eV": 1.07, "emission_width_at_300_K_eV": 0.58}}, "structure": {"cell": {"a": 6.136, "b": 7.158, "c": 5.151}, "sites": [["Ca", "4a", 0.1047, 0.1218, 0], ["Zn", "4a", 0.0729, 0.6293, 0.019], ["O", "4a", 0.047, 0.6073, 0.4016], ["O", "4a", 0.1031, 0.1405, 0.4508]], "relaxed_in": "r²SCAN", "starting_structure": "a calculated one from the Alexandria database"}, "ground_state": {"method": "r²SCAN", "program": "our DFT code", "energy_above_hull_meV_per_atom": 91, "magnetic_order": "none"}, "notes_on_the_results": {"notes": ["Charges from +2 to 0 were calculated, in a supercell of 64 atoms whose images lie 10.3 Å apart. There, at one mean-value k-point, away from Γ, VASP relaxed seven defect structures with PBEsol, and then, with r²SCAN, the best at each charge that the defect held. A relaxation stops, often at its first step in the second functional, once it is predicted to gain under 4 meV more in the first or 8 meV in the second, and that gain is counted. One that runs out of steps may have up to 50 meV left. The size correction (after Kumagai and Oba) uses a static permittivity of 7.2 to 11.1 by axis. Of two sites it is on the one that is lowest at a charge of +2, by 0.08 eV in PBEsol. Its other charges were started only there, and on another site its levels may differ.", "Aligned by the mean electrostatic potential, HSE06's valence-band top lies 0.80 eV below r²SCAN's, and its conduction-band bottom 0.34 eV above r²SCAN's, whose gap is 2.71 eV with the supercell's settings. Unless it is said below, a deep level stays put while those edges move, so its depth changes by that edge's shift.", "At a charge of +2, its 2 nearest Zn (at first 2.01 Å away) move about 0.5 Å outwards, and its 2 nearest Ca (at first 2.28 to 2.33 Å away) move by 0.1 to 0.3 Å outwards. At a charge of +1, with one unpaired electron and 52% of the atoms' spin on two Zn and three O, its 2 nearest Zn (at first 2.01 Å away) move about 0.15 Å outwards, and its 2 nearest Ca (at first 2.28 to 2.33 Å away) move by up to 0.2 Å outwards. At a charge of 0, its 2 nearest Zn (at first 2.01 Å away) move about 0.3 Å inwards, and its 2 nearest Ca (at first 2.28 to 2.33 Å away) move by up to 0.2 Å outwards.", "These energies put the crystal 91 meV per atom above its competing phases of other formulas, so it is taken as level with them, which narrows the chemical potentials' range or fixes them.", "At a charge of +1 the defect can capture a hole from the valence-band top, which frees 2.10 eV. The atoms then move, by 4.5 amu^½ Å in mass-weighted distance, and give 1.03 eV to phonons, so the emission peaks at 1.07 eV. Of that relaxation, 0.31 eV is the correction for the cell's size, mostly for the ions' polarisation beyond it. The motion and its forces are only those within the cell. By the forces that set off that motion, the phonons' mean energy is 37 meV, and so the Huang–Rhys factor is 28. That makes the band 0.46 eV wide at half its height in the cold, and 0.58 eV at 300 K. The two states' parabolas cross 0.28 eV up, which is the classical barrier to capture without light. Any error in HSE06's gap passes into these energies. Stiff modes rule the phonons' mean energy, so the Huang–Rhys factor is a lower bound. The hole is taken from its band's edge, though by this method it first traps itself in this crystal, by 0.40 eV, which would lower the zero-phonon line by as much. In our tests in GaN, this method's emission peaks were 0.15 to 0.9 eV too low.", "No run was made at a negative charge, since the search stops where PBEsol shows no level of the defect's own for more electrons, so such a state isn't ruled out.", "O₂ is taken as no richer than at 1000 K and 1 bar, and all else is at 0 K. With the Fermi level less than 1.37 eV above the valence-band top its energy is below zero, so it would form until it had pushed the Fermi level back. No growth is in equilibrium with so unstable a crystal. Its own atoms' chemical potentials are on average 0.09 eV higher than those that are used, and one element's may be many times that, which would shift the formation energies, but not the levels.", "The charge +1 is stable by only 0.10 eV, which is within this method's error, so it may not be stable at all. HSE06 often makes so wide a gap too narrow, by a few tenths of an eV or, in the widest, by over 2 eV, so levels may lie further from one edge or both than is given, and one just inside the true gap may be missed. The edges' error also passes into the formation energies of charged states, and of those with a shallow or localised carrier.", "The remaining notes are on the crystal's structure and ground state.", "Another structure of this formula, one built by analogy with a form of SrZnO₂, in space group Pnma, lies 57 meV per atom below the crystal."]}, "run_times": {"this_property": ["Our DFT code, r²SCAN single point (16 atoms, 48 k-points): 12 s on 4 vCPUs (AMD EPYC).", "Our DFT code, HSE06 single point with band energies (16 atoms, 54 k-points, bands at 1 k-point): 81 s on 16 vCPUs (AMD EPYC).", "Our DFT code, r²SCAN single point with band energies (16 atoms, 96 k-points, bands at 4 k-points): 17 s on 4 vCPUs (AMD EPYC).", "Our DFT code, r²SCAN DFPT Γ-point phonons, permittivity and Born charges with their ground state (16 atoms, 72 k-points, further k-points of its own for the field's response): 51 s on 16 vCPUs (AMD EPYC).", "pydefect, finite-size charge corrections, 9 runs: 1 to 2 s each on 4 vCPUs (AMD EPYC), summing to 17 s.", "Its runs, timed or not, include those on the perfect crystal, and any on an element, but not those behind its hull of competing phases."]}}